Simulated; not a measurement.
{"formula": "La4Co2Ag", "space_group": "Cmcm", "property": "orbital make-up of the electronic states", "method": {"name": "r²SCAN, with Löwdin's projections of the states", "program": "our DFT code", "known_error": "In our tests on 61 crystals, our DFT code and VASP agreed within 0.05 eV on a centre and 1 point on a share nine times in ten, but another choice of orbitals often changes a share by 10 to 60% of itself, and typically moves a centre by 0.1 eV, or by 0.3 for an early metal's d and 0.7 for a metal's p."}, "notes": ["Our DFT code projects the states on free atoms' orbitals, made orthogonal by Löwdin's method, and our own script averages over energy, so counts and shares are approximate.", "A shell's centre is the mean energy of the middle 80% of its filled states, over all its element's atoms, and its marks are the means around their 10% and 90% points. Its count includes its share of the bonds, so a formally empty shell has one too.", "Energies are from the Fermi level, and states are counted down to −12 eV, or −17 for La 5d. A shell may have gaps between its marks, so its centre is a mean and needn't be a level. Weight in a distant band can pull a mark far out, and the centre too.", "Densities of states are of both spins, and are converged to about 5%, except beside narrow peaks and in dips. Those at the Fermi level are averaged over about 0.1 eV, so beside a steep edge they take in its tail.", "The rest of the states lies in shells that aren't named, such as most elements' outer s, or in no orbital, as between the atoms. Most metals' empty p shells aren't projected on, so their neighbours' counts and shares take in part of that weight.", "The d shell of La is wide enough to take in part of the neighbours' states, so its weight in the filled states and at the Fermi level can be too high.", "The f shell of La is empty in the free atom, so its count is mixed in from other states, and its weight in the filled states and at the Fermi level depends much on the projection.", "The remaining notes are on the crystal's structure and ground state.", "r²SCAN puts the magnetic metals Cr, Fe and Co too low in energy beside many of their compounds, so one that has been made can seem unstable, most of all where that element is among its competing phases."], "values": {"filled_shells": {"La 5d": {"electrons_per_atom": 2.3, "centre_eV": -1.71, "lower_mark_eV": -3.3, "upper_mark_eV": -0.3}, "La 4f": {"electrons_per_atom": 0.2, "centre_eV": -1.44, "lower_mark_eV": -2.5, "upper_mark_eV": -0.3}, "Co 3d": {"electrons_per_atom": 7.9, "centre_eV": -1.77, "lower_mark_eV": -2.4, "upper_mark_eV": -1.0}, "Ag 4d": {"electrons_per_atom": 9.8, "centre_eV": -5.11, "lower_mark_eV": -5.2, "upper_mark_eV": -5.0}}, "states_at_the_fermi_level_per_eV_per_atom": 0.78, "mean_states_per_eV_per_atom_in_ranges_from_the_fermi_level": {"−1.5 to 0 eV": 1.09, "−0.3 to 0 eV": 0.78, "0 to 0.3 eV": 0.81, "0 to 1.5 eV": 1.11}, "shares_at_the_fermi_level_percent": {"La 5d": 58, "Co 3d": 17, "La 4f": 5, "Ag 4d": 1, "the rest": 19}, "states_at_the_fermi_level_per_eV_per_atom_of_its_element": {"La 5d": 0.79, "La 4f": 0.068, "Co 3d": 0.47, "Ag 4d": 0.03}}, "structure": {"cell": {"a": 4.685, "b": 11.945, "c": 13.287}, "sites": [["La", "4a", 0, 0, 0], ["La", "4c", 0, 0.4103, 0.25], ["La", "8f", 0, 0.2806, 0.6042], ["Co", "8f", 0, 0.3961, 0.0453], ["Ag", "4c", 0, 0.1063, 0.25]], "relaxed_in": "r²SCAN", "starting_structure": "a calculated one from the Alexandria database"}, "ground_state": {"method": "r²SCAN", "program": "our DFT code", "energy_above_hull_meV_per_atom": 76, "magnetic_order": "none"}, "notes_on_the_results": {"notes": ["Within 1.5 eV of the Fermi level the density of states, per eV and atom and averaged over about 0.1 eV, is highest (2.54) at −1.35 eV. It stays above half of that from −2.53 to −1.18 eV, which reaches beyond those 1.5 eV. Within 1.5 eV of the Fermi level it is lowest (0.51) at −0.60 eV."]}, "run_times": {"this_property": ["Our DFT code, r²SCAN single point with density of states (14 atoms, 192 k-points, 1,125-point k-mesh for the density of states): 71 s on 16 vCPUs (AMD EPYC)."]}}